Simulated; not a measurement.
{"formula": "CaAs2", "space_group": "P2_1/m", "property": "surface energy and work function", "of": {"face": "(1 0 0)", "termination": "Ca, with As at 0.90 Å beneath it as cut"}, "method": {"name": "r²SCAN on a slab", "program": "dft", "known_error": "In our r²SCAN tests, work functions were 0.2 eV too low on average and up to 0.7 (37 faces of 16 crystals), and five elements' mean surface energies within 21% of measurement; compounds' are untested."}, "notes": ["The surface stress is rough: in our test on one face of a metal, it went from 0.8 to 1.9 N/m with the mesh and the thickness.", "The cut breaks 19.0 Ca–As (3.11 to 3.13 Å) bonds per nm², for the two new faces together.", "The slab is bare and stoichiometric. A learned potential (PET-OMat) chose its cut and starting positions, from which r²SCAN relaxed it. A reconstruction may have been missed, and no other thickness was tried."], "caution": "Some of these results are doubtful; see the notes after them.", "values": {"surface_energy_J_per_m2": 0.65, "work_function_eV": null, "tensile_surface_stress_averaged_over_directions_N_per_m": -0.1, "outer_atoms_move_out_from_slab_middle_A": {"Ca": -0.38}}, "structure": {"cell": {"a": 4.428, "b": 3.755, "c": 8.433, "beta": 98.64}, "sites": [["Ca", "2e", 0.1166, 0.25, 0.2231], ["As", "2e", 0.4288, 0.25, 0.9008], ["As", "2e", 0.6765, 0.25, 0.4806]], "relaxed_in": "r²SCAN", "starting_structure": "a calculated one from the Alexandria database", "slab": {"atoms": 24, "thickness_A": 17.5, "surface_cell": {"a": 3.75, "b": 8.43, "gamma": 90.0}}}, "ground_state": {"method": "r²SCAN", "program": "dft", "energy_above_hull_meV_per_atom": 19, "magnetic_order": "none"}, "notes_on_the_results": {"notes": ["The crystal has next to no gap, but the slab has one of 0.33 eV, and its Fermi level is taken at the middle of that. So its levels are unreliable, and aren't given as values.", "The remaining notes are on the crystal's structure and ground state.", "Learned potentials relaxed some other structures of this formula and put them higher, and DFT didn't calculate them, so one may still be lower.", "The ground state's bands, in r²SCAN, touch or overlap only slightly, and that functional can close a real gap."]}, "run_times": {"this_property": ["The learned potential PET-OMat, first guess at the structure, which DFT may not use (6 atoms): 10 s on 4 vCPUs (AMD EPYC).", "The learned potential PET-OMat, screening and relaxations of candidate slabs, 3 runs (at most 128 atoms): from 32 s (1 face) to 2.5 min (14 faces) on 16 vCPUs (AMD EPYC), summing to 3.9 min.", "r²SCAN relaxation in a fixed cell, 4 runs (cell with vacuum): from 20 s (12 atoms, 90 k-points, 6 steps) to 2.7 min (24 atoms, 49 k-points, 13 steps) on 16 vCPUs (AMD EPYC), summing to 5.1 min.", "r²SCAN single point, 8 runs: from 12 s (6 atoms, 1,575 k-points) to 73 s (24 atoms, 100 k-points, cell with vacuum) on 16 vCPUs (AMD EPYC), summing to 4.0 min.", "r²SCAN single point with band energies (24 atoms, 105 k-points, bands at 26 k-points, cell with vacuum): 46 s on 16 vCPUs (AMD EPYC).", "Together these used 3.7 vCPU-hours.", "These runs were for 4 cuts of its faces together."]}}